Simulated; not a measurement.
{"formula": "Rh2As", "space_group": "Fm-3m", "property": "surface energy and work function", "of": {"face": "(1 1 0)", "termination": "Rh2As, with Rh2As at 2.01 Å beneath it as cut"}, "method": {"name": "r²SCAN on a slab", "program": "dft", "known_error": "In our r²SCAN tests, work functions were 0.2 eV too low on average and up to 0.7 (37 faces of 16 crystals), and five elements' mean surface energies within 21% of measurement; compounds' are untested."}, "notes": ["The surface stress is rough: in our test on one face of a metal, it went from 0.8 to 1.9 N/m with the mesh and the thickness.", "The cut breaks 17.5 Rh–As (2.46 Å) and 17.5 Rh–Rh (2.85 Å) bonds per nm², for the two new faces together.", "The slab is bare and stoichiometric. A learned potential (PET-OMat) chose its cut and starting positions, from which r²SCAN relaxed it. A reconstruction may have been missed, and no other thickness was tried."], "structure": {"cell": {"a": 5.692}, "sites": [["Rh", "8c", 0.25, 0.25, 0.25], ["As", "4a", 0, 0, 0]], "relaxed_in": "r²SCAN", "starting_structure": "a calculated one from the Materials Project", "slab": {"atoms": 24, "thickness_A": 16.1, "surface_cell": {"a": 4.02, "b": 5.69, "gamma": 90.0}}}, "values": {"surface_energy_J_per_m2": 1.64, "work_function_eV": 4.73, "tensile_surface_stress_averaged_over_directions_N_per_m": 2.2, "outer_atoms_move_out_from_slab_middle_A": {"As": 0.0, "Rh": -0.08}}, "ground_state": {"method": "r²SCAN", "program": "dft", "energy_above_hull_meV_per_atom": 0, "magnetic_order": "none"}, "run_times": {"this_property": ["The learned potential PET-OMat, first guess at the structure, which DFT may not use (3 atoms): 10 s on 4 vCPUs (Intel Xeon).", "The learned potential PET-OMat, screening and relaxations of candidate slabs, 3 runs (at most 112 atoms): from 30 s (1 face) to 80 s (7 faces) on 16 vCPUs (AMD EPYC), summing to 2.4 min.", "r²SCAN relaxation in a fixed cell, 4 runs (cell with vacuum, 4 steps): from 8 s (15 atoms, 81 k-points) to 32 s (30 atoms, 49 k-points) on 16 vCPUs (AMD EPYC), summing to 97 s.", "r²SCAN single point, 4 runs: from 26 s (3 atoms, 3,920 k-points) to 50 s (3 atoms, 4,620 k-points) on 4 vCPUs (AMD EPYC), summing to 2.4 min.", "r²SCAN single point, 3 runs (cell with vacuum): from 27 s to 51 s (both of those: 30 atoms, 100 k-points) on 16 vCPUs (AMD EPYC), summing to 2.1 min.", "Together these used 1.8 vCPU-hours.", "These runs were for 4 cuts of its faces together."]}}